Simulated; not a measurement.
{"formula": "Nd5Ga3", "space_group": "I4/mcm", "property": "surface energy and work function", "of": {"face": "(1 1 0)", "terminations": ["2 Nd, with Nd2Ga2 at 0.84 Å beneath it as cut", "Ga, with Nd4Ga2 at 1.29 Å beneath it as cut"]}, "method": {"name": "r²SCAN on a slab", "program": "our DFT code", "known_error": "In our r²SCAN tests on four faces of Fe and Ni, work functions were 0.25 to 1.0 eV too low, and Fe's mean surface energy matched measurement; other magnets' are untested."}, "notes": ["The slab was started in the crystal's magnetic order, and no other was tried at the face.", "The surface stress is rough: in our test on one face of a metal, it went from 0.8 to 1.9 N/m with the mesh and the thickness.", "The cut breaks 17.2 Nd–Ga (3.16 to 3.26 Å) and 12.3 Nd–Nd (3.63 to 4.04 Å) bonds per nm², for the two new faces together.", "The slab's two sides differ, so its energy and stress are their means, and any pair of numbers is in the order of the terminations.", "The slab is bare and stoichiometric. A learned potential (PET-OMat) chose its cut and starting positions, from which r²SCAN relaxed it, with its middle held. A reconstruction may have been missed, and no other thickness was tried.", "The remaining notes are on the crystal's structure and ground state.", "Nd is calculated as trivalent, with its 4f electrons held in the core, so their moment and levels are left out. Its PAW file is pslibrary's, regenerated with an added f projector that was set by agreement with VASP."], "caution": "Some of these results are doubtful; see the notes after them.", "structure": {"cell": {"a": 7.877, "c": 14.591}, "sites": [["Nd", "4c", 0, 0, 0], ["Nd", "16l", 0.1747, 0.6747, 0.1486], ["Ga", "4a", 0, 0, 0.25], ["Ga", "8h", 0.3839, 0.8839, 0]], "relaxed_in": "r²SCAN", "starting_structure": "a calculated one from the Materials Project", "slab": {"atoms": 32, "thickness_A": 11.1, "surface_cell": {"a": 9.18, "b": 9.18, "gamma": 105.3}}}, "values": {"mean_surface_energy_J_per_m2": 1.08, "work_function_eV": [3.2, 3.64], "mean_tensile_surface_stress_averaged_over_directions_N_per_m": 0.8, "outer_atoms_move_out_from_slab_middle_A": [{"Nd": -0.21}, {"Ga": -0.18}]}, "ground_state": {"method": "r²SCAN", "program": "our DFT code", "energy_above_hull_meV_per_atom": 14, "magnetic_order_without_4f_moments": "ferromagnetic", "kind_of_order_is_decided_in_this_method": false}, "notes_on_the_results": {"notes": ["Those differ slightly, which adds to the error of any difference between the runs, and can by itself fail a check.", "Another cut of this face gives 1.09 J/m², as the mean of its two sides.", "The remaining notes are on the crystal's structure and ground state.", "The crystal lies 14 meV per atom above another structure of this formula, one built by analogy with a form of Pr₅Ga₃, in space group P4/ncc.", "The magnetic order is undecided, since the lowest states are too close to rank with confidence. DFT often gives a metal weak moments, outside its 4f shells, that the real one lacks, so this one's may not be real. In the real crystal, ordered 4f spins can induce such weak moments, and set their order."]}, "run_times": {"this_property": ["The learned potential PET-OMat, first guess at the structure, which DFT may not use (16 atoms): 7 s on 4 vCPUs (AMD EPYC).", "The learned potential PET-OMat, screening and relaxations of candidate slabs, 3 runs (at most 96 atoms): from 85 s (1 face) to 3.6 min (13 faces) on 16 vCPUs, summing to 6.6 min.", "Our DFT code, r²SCAN relaxation in a fixed cell, with its SCF unconverged (32 atoms, 25 k-points, spin-polarised, cell with vacuum): 9.1 min on 16 vCPUs (AMD EPYC).", "Our DFT code, r²SCAN relaxation in a fixed cell (32 atoms, 25 k-points, spin-polarised, cell with vacuum, 5 steps): 53 min on 32 vCPUs (AMD EPYC).", "Our DFT code, r²SCAN single point (32 atoms, 49 k-points, spin-polarised, cell with vacuum): 10 min on 16 vCPUs (AMD EPYC).", "Our DFT code, r²SCAN single point, 10 runs (spin-polarised): from 3.2 min (16 atoms, 441 k-points) to 16 min (64 atoms, 18 k-points, cell with vacuum) on 16 vCPUs (AMD EPYC), summing to 82 min.", "Our DFT code, r²SCAN relaxation in a fixed cell, 6 runs (spin-polarised, cell with vacuum): from 1.8 min (32 atoms, 25 k-points, 6 steps) to 14 min (64 atoms, 12 k-points, 7 steps) on 16 vCPUs (AMD EPYC), summing to 40 min.", "Together these used 68 vCPU-hours.", "These runs were for 6 cuts of its faces together."]}}